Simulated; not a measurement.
{"formula": "Ca6Ag3N", "space_group": "P2_1/c", "property": "Bader charges", "method": {"name": "r²SCAN, with Bader's analysis of the density", "program": "our DFT code", "known_error": "In our tests on over 100 crystals, our DFT code's and VASP's mean charges of an element differed by 0.01 e in the median, and by about 0.3 e at most, in perchlorates, where our DFT code's match a calculation with all the electrons."}, "notes": ["Sites are numbered by element in the order of the structure's list, and are given only where an element's atoms differ by 0.05 e or more.", "A Bader charge is not an oxidation state: in a salt it's usually smaller, and in an alloy it also counts how the atoms share the space.", "Our own script averages the atoms' charges, and gives any maximum of the density on a bond between two like atoms of a non-metal or metalloid to those atoms.", "Electrons between the atoms, as in an electride, count as an atom's unless the density has a maximum there."], "values": {"mean_charges_e": {"Ca": 1.31, "Ag": -1.92, "N": -2.13}, "charges_of_unlike_sites_e": {"Ag1": -1.74, "Ag2": -2.0}, "mean_basin_volumes_Å3": {"Ca": 16.7, "Ag": 48.8, "N": 22.6}}, "structure": {"cell": {"a": 6.942, "b": 7.729, "c": 11.767, "beta": 121.44}, "sites": [["Ca", "4e", 0.1567, 0.1597, 0.4505], ["Ca", "4e", 0.2958, 0.7174, 0.4414], ["Ca", "4e", 0.4008, 0.0358, 0.2723], ["Ag", "2a", 0, 0, 0], ["Ag", "4e", 0.1971, 0.0972, 0.7461], ["N", "2d", 0.5, 0, 0.5]], "relaxed_in": "r²SCAN", "starting_structure": "a calculated one from the Alexandria database"}, "ground_state": {"method": "r²SCAN", "program": "our DFT code", "energy_above_hull_meV_per_atom": 68, "magnetic_order": "none"}, "run_times": {"this_property": ["Our DFT code, r²SCAN single point with Bader charges (20 atoms, 168 k-points): 47 s on 16 vCPUs (Intel Xeon)."]}}